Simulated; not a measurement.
{"formula": "Ca4NiO6", "space_group": "R-3c", "property": "surface energy and band edges", "of": {"face": "(1 0 -1 1)", "terminations": ["Ca, with O at 0.33 Å beneath it as cut", "O, with 2 Ca at 0.22 Å beneath it as cut"]}, "method": {"name": "r²SCAN+U (U = 2.4 eV on Ni) on a slab, with HSE06 for the band edges that are marked so", "program": "dft", "known_error": "In our tests on ten faces, ionisation energies were on average 0.4 eV off in HSE06 and 0.8 in r²SCAN, and up to 1.1 and 1.7 too low (MgO), and seven faces' affinities 0.3 and 0.4 eV off on average, and up to 0.9 and 1.2; the surface energy is untested. No slab in those tests had a U."}, "notes": ["The slab has no spin, so any moment that Ni would take up at the face is left out.", "The band edges are the crystal's own, and leave out the face's states in the gap, which either side may hold.", "The cut breaks 29.1 Ca–O (2.28 to 2.57 Å) and 2.4 Ni–O (1.91 Å) bonds per nm², for the two new faces together.", "The slab's two sides differ, so its energy and stress are their means, and any pair of numbers is in the order of the terminations.", "With a U, the d or f electrons at a face may have several states, and no other was sought.", "The slab is bare and stoichiometric. A learned potential (PET-OMat) chose its cut and starting positions, from which r²SCAN+U relaxed it, with its middle held. A reconstruction may have been missed.", "The remaining notes are on the crystal's structure and ground state.", "In a compound of low-spin Fe, Co or Ni without moments, the gap in r²SCAN+U can be too wide as well as too narrow."], "caution": "Some of these results are doubtful; see the notes after them.", "structure": {"cell": {"a": 9.094, "c": 11.077}, "sites": [["Ca", "6a", 0, 0, 0.25], ["Ca", "18e", 0.3715, 0, 0.25], ["Ni", "6b", 0, 0, 0], ["O", "36f", 0.0297, 0.1847, 0.4005]], "relaxed_in": "r²SCAN+U (U = 2.4 eV on Ni)", "starting_structure": "a guess, made by putting other elements into another crystal's structure, and relaxing or resizing it with learned potentials", "slab": {"atoms": 66, "thickness_A": 19.3, "surface_cell": {"a": 6.42, "b": 6.42, "gamma": 90.2}}}, "values": {"mean_surface_energy_J_per_m2": 1.38, "ionisation_energy_eV": [5.12, 4.25], "electron_affinity_eV": [3.25, 2.37], "ionisation_energy_hse06_eV": [5.79, 4.87], "electron_affinity_hse06_eV": [2.76, 1.84], "filled_surface_states_above_valence_top_eV": 0.59, "empty_surface_states_below_conduction_bottom_eV": 0.29, "mean_tensile_surface_stress_averaged_over_directions_N_per_m": 0.8, "outer_atoms_move_out_from_slab_middle_A": [{"Ca": -0.3}, {"O": -0.04}]}, "ground_state": {"method": "r²SCAN+U", "program": "dft", "energy_above_hull_meV_per_atom": 4, "magnetic_order": "none"}, "notes_on_the_results": {"notes": ["The band edges in HSE06 rest on its gap for the crystal, of 3.03 eV. If this gap lies between the filled and the empty d levels of Ni, HSE06 may overstate it, since in pyrite it sets such levels over 1 eV farther apart than GW does (Zhang and Jiang, 2021, Front. Chem. 9, 747972).", "Another cut of this face gives 1.7 J/m²."]}, "run_times": {"this_property": ["The learned potential PET-OMat, first guess at the structure, which DFT may not use (22 atoms): 10 s on 4 vCPUs (AMD EPYC).", "The learned potential PET-OMat, screening and relaxations of candidate slabs, 4 runs: from 78 s (at most 128 atoms, 1 face) to 6.2 min (at most 128 atoms, 12 faces) on 16 vCPUs (AMD EPYC), summing to 14 min.", "r²SCAN+U relaxation in a fixed cell, 9 runs (cell with vacuum): from 25 s (66 atoms, 6 k-points, 5 steps) to 4.5 min (132 atoms, 16 k-points, 7 steps) on 16 vCPUs (AMD EPYC), summing to 12 min.", "r²SCAN+U single point, 16 runs: from 16 s (66 atoms, 4 k-points, cell with vacuum) to 5.3 min (132 atoms, 36 k-points, cell with vacuum) on 16 vCPUs (AMD EPYC), summing to 24 min.", "r²SCAN+U single point, 4 runs: from 13 s (22 atoms, 4×4×4 k-mesh) to 30 s (44 atoms, 4 k-points, cell with vacuum) on 4 vCPUs (AMD EPYC), summing to 85 s.", "r²SCAN+U single point with band energies, 4 runs (cell with vacuum): from 74 s (66 atoms, 16 k-points, bands at 20 k-points) to 6.2 min (132 atoms, 36 k-points, bands at 14 k-points) on 16 vCPUs (AMD EPYC), summing to 12 min.", "r²SCAN+U single point with band energies (22 atoms, 32 k-points, bands at 1 k-point): 10 s on 4 vCPUs (AMD EPYC).", "HSE06 single point, 5 runs: from 18 s (22 atoms, 32 k-points) to 10 min (88 atoms, 9 k-points, cell with vacuum) on 16 vCPUs (AMD EPYC), summing to 14 min.", "Together these used 20 vCPU-hours.", "These runs were for 5 cuts of its faces together."]}}